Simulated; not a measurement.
{"formula": "Cs3Hg2Cl7", "space_group": "I4/mmm", "property": "band gap", "method": {"name": "HSE06, without phonons or spin–orbit coupling, but for the values that name the coupling", "program": "dft", "known_error": "In our tests on 150 semiconductors to which it gave 1 to 4 eV, HSE06 missed the measured gap by 0.3 eV on average, and was up to about 1 eV too narrow in ionic ones."}, "notes": ["The change that spin–orbit coupling makes to the gap is from HSE06 made self-consistent with it.", "In our tests on 16 gaps under 4 eV, HSE06 with the coupling was 0.2 eV narrower than measured on average, and it can be 1 eV narrower in an ionic crystal.", "Coordinates of k are in the reciprocal axes of the conventional cell."], "values": {"band_gap_eV": 1.55, "gap_type": "indirect", "valence_top_at": "zone-boundary point k = (0.5, 0.5, 0)", "conduction_bottom_at": "Γ", "least_direct_gap_eV": 2.88, "least_direct_gap_at": "Γ", "band_gap_with_spin_orbit_eV": 1.49, "least_direct_gap_with_spin_orbit_eV": 2.81}, "structure": {"cell": {"a": 5.31, "c": 27.14}, "sites": [["Cs", "2a", 0, 0, 0], ["Cs", "4e", 0, 0, 0.1795], ["Hg", "4e", 0, 0, 0.4016], ["Cl", "2b", 0, 0, 0.5], ["Cl", "4e", 0, 0, 0.3059], ["Cl", "8g", 0, 0.5, 0.0935]], "relaxed_in": "r²SCAN+rVV10", "starting_structure": "a calculated one, made by putting other elements into a structure from the Materials Project or the Crystallography Open Database and relaxing it with the learned potential PET-OMat"}, "ground_state": {"method": "r²SCAN+rVV10", "program": "dft", "energy_above_hull_meV_per_atom": 0, "band_gap_eV": 0.88, "band_gap_with_spin_orbit_eV": 0.82, "magnetic_order": "none"}, "run_times": {"this_property": ["HSE06 single point with band energies, 2 runs (12 atoms): 17 s (25 k-points, bands at 1 k-point) and 29 s (49 k-points, bands at 4 k-points) on 16 vCPUs (Intel Xeon).", "HSE06+SOC single point with band energies (12 atoms, 25 k-points, bands at 1 k-point): 54 s on 32 vCPUs (Intel Xeon).", "Together these used 41 vCPU-minutes."]}}